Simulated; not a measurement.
{"formula": "C20H32MnN6O12", "space_group": "P-1", "property": "Bader charges", "method": {"name": "r²SCAN+rVV10, with Bader's analysis of the density", "program": "our DFT code", "known_error": "In our tests on over 100 crystals, our DFT code's and VASP's mean charges of an element differed by 0.01 e in the median, and by about 0.3 e at most, in perchlorates, where our DFT code's match a calculation with all the electrons."}, "notes": ["Sites are numbered by element in the order of the structure's list, and are given only where an element's atoms differ by 0.05 e or more.", "A Bader charge is not an oxidation state: in a salt it's usually smaller, and in an alloy it also counts how the atoms share the space.", "Our own script averages the atoms' charges, and gives any maximum of the density on a bond between two like atoms of a non-metal or metalloid to those atoms.", "The remaining notes are on the crystal's structure and ground state.", "Without a U, the gap in r²SCAN+rVV10 of a compound with moments on an open d shell can be several times too narrow.", "r²SCAN+rVV10 can choose the wrong magnetic order, or give one to a crystal that really has none."], "caution": "The crystal's structure or ground state is in some doubt; see the notes after the results.", "structure": {"cell": {"a": 6.835, "b": 8.919, "c": 11.841, "alpha": 67.41, "beta": 80.04, "gamma": 72.45}, "sites": [["N", "2i", 0.1878, 0.8273, 0.9043], ["N", "2i", 0.2199, 0.5594, 0.4952], ["N", "2i", 0.3686, 0.6665, 0.8008], ["H", "2i", 0.0616, 0.2742, 0.482], ["H", "2i", 0.0909, 0.3932, 0.6481], ["H", "2i", 0.1026, 0.8104, 0.3893], ["H", "2i", 0.1599, 0.7738, 0.5404], ["H", "2i", 0.1938, 0.3895, 0.1224], ["H", "2i", 0.2376, 0.086, 0.7164], ["H", "2i", 0.3046, 0.0858, 0.0707], ["H", "2i", 0.2595, 0.483, 0.6815], ["H", "2i", 0.3604, 0.3246, 0.6157], ["H", "2i", 0.2947, 0.6305, 0.3105], ["H", "2i", 0.2512, 0.9816, 0.6147], ["H", "2i", 0.3807, 0.8849, 0.0973], ["H", "2i", 0.3659, 0.1354, 0.3645], ["H", "2i", 0.3794, 0.0164, 0.2718], ["H", "2i", 0.4441, 0.9129, 0.4268], ["H", "2i", 0.4589, 0.6326, 0.7289], ["Mn", "1a", 0, 0, 0], ["C", "2i", 0.098, 0.6263, 0.099], ["C", "2i", 0.0978, 0.7273, 0.4849], ["C", "2i", 0.1976, 0.6626, 0.9753], ["C", "2i", 0.2333, 0.4322, 0.617], ["C", "2i", 0.3139, 0.523, 0.3972], ["C", "2i", 0.2925, 0.8259, 0.7993], ["C", "2i", 0.3112, 0.56, 0.9113], ["C", "2i", 0.3224, 0.9759, 0.6928], ["C", "2i", 0.3699, 0.3756, 0.9432], ["C", "2i", 0.4519, 0.0226, 0.3444], ["O", "2i", 0.0038, 0.7441, 0.1346], ["O", "2i", 0.1114, 0.4703, 0.1696], ["O", "2i", 0.2614, 0.9837, 0.0865], ["O", "2i", 0.3071, 0.2894, 0.0498], ["O", "2i", 0.4173, 0.3803, 0.4012], ["O", "2i", 0.4751, 0.3175, 0.8655]], "relaxed_in": "r²SCAN+rVV10", "starting_structure": "a measured one from the Crystallography Open Database"}, "values": {"mean_charges_e": {"N": -1.33, "H": 0.19, "Mn": 1.58, "C": 0.77, "O": -1.26}, "charges_of_unlike_sites_e": {"H1": 0.05, "H2": 0.06, "H3": 0.05, "H4": 0.04, "H5": 0.66, "H6": 0.05, "H7": 0.64, "H8": 0.07, "H9": 0.06, "H10": 0.11, "H11": 0.02, "H12": 0.65, "H13": 0.03, "H14": 0.04, "H15": 0.03, "H16": 0.56, "C1": 1.69, "C2": 0.35, "C3": 0.45, "C4": 0.33, "C5": 1.49, "C6": 1.1, "C7": 0.44, "C8": 0.06, "C9": 1.78, "C10": -0.03, "O1": -1.26, "O2": -1.23, "O3": -1.3, "O4": -1.26, "O5": -1.26, "O6": -1.26}, "mean_basin_volumes_Å3": {"N": 12.8, "H": 5.3, "Mn": 10.6, "C": 7.6, "O": 17.0}}, "ground_state": {"method": "r²SCAN+rVV10", "program": "our DFT code", "energy_above_hull_meV_per_atom": 133, "magnetic_order": "ferromagnetic", "kind_of_order_is_decided_in_this_method": false}, "notes_on_the_results": {"notes": ["The basins leave out 4% of the cell, where the density is under 0.001 electrons per bohr³.", "The remaining notes are on the crystal's structure and ground state.", "Its volume ends 9% smaller and its cell's a ends 7% shorter than in the measured structure from which it began. The calculation leaves out thermal and zero-point expansion.", "The magnetic order is undecided, since the lowest states are too close to rank with confidence."]}, "run_times": {"this_property": ["Our DFT code, r²SCAN+rVV10 single point with Bader charges (71 atoms, 72 k-points, spin-polarised): 3.0 min on 16 vCPUs (Intel Xeon)."]}}